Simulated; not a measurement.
{"formula": "CuGaSeS", "space_group": "Cc", "property": "refractive index and optical absorption", "method": {"name": "r²SCAN by independent particles, moved to HSE06's gap, without excitons, local fields, phonons or spin–orbit coupling", "program": "dft", "known_error": "In our tests on 54 crystals with direct gaps over 1.2 eV, it missed the refractive index measured below the gap by 3% on average, while Abbe numbers were about a quarter too high, and absorption near the edge was often only half the measured."}, "notes": ["The onsets share the error of HSE06's gap. In our tests on 80 compounds of Cu or Ag, HSE06 missed the measured gap by 0.35 eV on average, and was usually too narrow.", "The remaining notes are on the crystal's structure and ground state.", "r²SCAN puts Cu's and Ag's filled d levels too high, so such a compound's gap is typically 0.6 to 1.1 eV too narrow, and can close."], "caution": "Some of these results are doubtful; see the notes after them.", "values": {"refractive_index_at_long_wavelengths": 2.71, "electronic_permittivity": 7.34, "refractive_index_at_589_nm": 3.04, "refractive_index_at_589_nm_by_polarisation": {"perpendicular to the ab plane": 2.99, "along b": 3.05, "along a": 3.06}, "birefringence_at_long_wavelengths": 0.043, "birefringence_at_589_nm": 0.064, "abbe_number": null, "onset_of_direct_absorption_at_1_per_μm_eV": 1.87, "onset_above_band_gap_eV": 0.13, "onset_of_direct_absorption_at_10_per_μm_eV": 2.89, "direct_absorption_at_589_nm_per_μm": 3.7, "efficiency_of_an_ideal_solar_cell_0.5_μm_thick_by_direct_absorption_percent": 24.8}, "structure": {"cell": {"a": 7.725, "b": 7.727, "c": 6.614, "beta": 125.33}, "sites": [["Cu", "4a", 0, 0.1403, 0], ["Ga", "4a", 0.0201, 0.3806, 0.5007], ["Se", "4a", 0.1366, 0.1216, 0.7502], ["S", "4a", 0.139, 0.3764, 0.2509]], "relaxed_in": "r²SCAN", "starting_structure": "a calculated one from the Open Quantum Materials Database"}, "ground_state": {"method": "r²SCAN", "program": "dft", "energy_above_hull_meV_per_atom": 5, "magnetic_order": "none"}, "notes_on_the_results": {"notes": ["Every transition is moved up by 0.83 eV, which makes the least direct gap 1.74 eV, as in HSE06. That is also its band gap.", "The transition across r²SCAN's least direct gap, at Γ, is allowed: its Kane energy 2|p|²/m is 1.83 eV, as a mean over polarisations.", "Some polarisation reaches 1 per μm at 1.76 eV, and at 1.93 eV all of them do, a spread of 0.17 eV. The first polarisation lies at 57° from c and the last at 22° from a, 89° apart.", "Up to 9 eV, the mean ε₂, smoothed, has peaks of 6.7 at 3.3 eV, 7.7 at 5.2 eV and 9.6 at 7.2 eV.", "Light of 589 nm lies above the direct gap, so the index there is the real part of a complex one, which we haven't tested and which can change fast with the wavelength. The mean index rises by 0.0873 from 656 to 486 nm, for an Abbe number of 23.3, which doesn't count, since the crystal absorbs at or near those wavelengths.", "Sunlight (AM1.5G) offers 21.5 mA/cm² above the band gap of 1.74 eV, of which a film 500 nm thick on a mirror, with no reflection at its front, absorbs 18.8. With only the radiative loss of a perfect absorber with that gap, a film's efficiency would be 24.8%."]}, "run_times": {"this_property": ["HSE06 single point (8 atoms, 100 k-points): 23 s on 16 vCPUs (AMD EPYC).", "r²SCAN single point with independent-particle optics, 2 runs (8 atoms, 200 k-points): 24 s (1 k-point for the optics, 12 empty bands) and 8.3 min (32 empty bands) on 4 vCPUs (AMD EPYC).", "Together these used 41 vCPU-minutes."]}}